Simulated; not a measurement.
{"formula": "Ca3Cu2Ga9", "space_group": "Immm", "property": "relaxed structure and formation energy", "method": {"name": "r²SCAN", "program": "dft", "known_error": "On alloys and other crystals with few anions or none in our tests, it missed measured formation enthalpies by 0.05 eV per atom and volumes by 1.5% on average. Its competing phases and elements may have used any of our builds. Put on one zero, their energies agreed within 0.13 meV per atom in nine of ten, but about one magnetic run in fifty ended in another state."}, "notes": ["A learned potential took the relaxation's first steps, and DFT finished it. No distortion of lower symmetry was looked for, except any that an order of spins or orbitals brings, so the crystal may be unstable against one.", "The hull is built from a list of measured and predicted phases of these elements, in the same method. Most of those were relaxed by a learned potential and then loosely by DFT, which in a few left the potential's cell as it was.", "In our tests the cohesive energies of 22 transition metals missed by 0.4 eV per atom on average, and a compound carries its elements' errors in proportion.", "The states at the Fermi level are averaged over about 0.1 eV.", "A label such as Ca1 counts that element's sites, in the structure's order.", "The formation energy is relative to fcc Ca, fcc Cu and α-Ga.", "Our list of phases has no other structure of this formula, so none was compared."], "structure": {"cell": {"a": 4.262, "b": 9.542, "c": 12.479}, "sites": [["Ca", "2a", 0, 0, 0], ["Ca", "4i", 0, 0, 0.3037], ["Cu", "4h", 0, 0.1935, 0.5], ["Ga", "2d", 0.5, 0, 0.5], ["Ga", "8l", 0, 0.282, 0.1382], ["Ga", "8l", 0, 0.3651, 0.3446]], "relaxed_in": "r²SCAN", "before_relaxation": {"source": "a calculated one from the Alexandria database", "space_group": "Immm", "cell": {"a": 4.346, "b": 9.624, "c": 12.57}, "sites": [["Ca", "2a", 0, 0, 0], ["Ca", "4i", 0, 0, 0.3022], ["Cu", "4h", 0, 0.1884, 0.5], ["Ga", "2d", 0.5, 0, 0.5], ["Ga", "8l", 0, 0.2822, 0.1392], ["Ga", "8l", 0, 0.365, 0.3455]]}}, "values": {"formation_energy_eV_per_atom": -0.427, "energy_above_hull_meV_per_atom": 19, "cohesive_energy_eV_per_atom": 3.26, "band_gap_eV": 0.0, "states_at_fermi_level_per_eV_per_atom": 0.2, "unenhanced_sommerfeld_coefficient_mJ_per_K2_per_mol_of_atoms": 0.46, "density_g_per_cm3": 5.72, "volume_Å3_per_atom": 18.12, "magnetic_order": "none", "dimensions_of_bonding": 3, "is_polar": false, "nearest_neighbours_Å": {"Cu–Ga": 2.54, "Ga–Ga": 2.56, "Ca–Ga": 3.06}, "neighbours": {"Ca1": "12 Ga (8 at 3.16 and 4 at 3.20 Å), 4 Cu at 3.62 Å and 2 Ca at 3.79 Å", "Ca2": "14 Ga at 3.06 to 3.52 Å, 2 Cu at 3.07 Å and 1 Ca at 3.79 Å", "Cu": "8 Ga (2 at 2.54, 4 at 2.75 and 2 at 2.82 Å) and 2 Ca at 3.07 Å", "Ga1": "4 Ga at 2.70 Å, 4 Cu at 2.82 Å and 4 Ca at 3.25 Å [cuboctahedron]", "Ga2": "4 Ga (2 at 2.56, 1 at 2.69 and 1 at 2.70 Å), 2 Cu at 2.75 Å and 4 Ca (2 at 3.06, 1 at 3.20 and 1 at 3.39 Å)", "Ga3": "1 Cu at 2.54 Å, 4 Ga (2 at 2.56, 1 at 2.57 and 1 at 2.69 Å) and 4 Ca (2 at 3.10 and 2 at 3.16 Å)"}, "shortest_distances_of_other_pairs_Å": {"Cu–Cu": 3.69}, "lowest_mixture_of_other_formulas": [{"formula": "CaCuGa3", "space_group": "Cmcm", "share_of_atoms": 0.536, "formation_energy_eV_per_atom": -0.424, "structure_is_from": "Alexandria"}, {"formula": "Ca2CuGa7", "space_group": "P4mm", "share_of_atoms": 0.357, "formation_energy_eV_per_atom": -0.433, "structure_is_by_analogy": true}, {"formula": "CaGa2", "space_group": "P6_3/mmc", "share_of_atoms": 0.107, "formation_energy_eV_per_atom": -0.601, "structure_is_from": "the Materials Project"}], "energy_above_that_mixture_meV_per_atom": 19}, "notes_on_the_results": {"notes": ["The relaxed crystal is itself among the listed phases, one from Alexandria.", "No moments survive from a start with parallel spins."]}, "run_times": {"relaxation_and_ground_state": ["The learned potential PET-MAD, first guess at the structure, which DFT may not use (14 atoms): 14 s on 4 vCPUs (Intel Xeon).", "r²SCAN single point, 3 runs (14 atoms): from 14 s (135 k-points, light settings) to 27 s (135 k-points, spin-polarised, light settings) on 4 vCPUs (AMD EPYC), summing to 61 s.", "r²SCAN single point (14 atoms, 400 k-points): 11 s on 16 vCPUs (AMD EPYC).", "r²SCAN relaxation (14 atoms, 160 k-points, 6 steps): 21 s on 16 vCPUs (AMD EPYC).", "r²SCAN single point with band energies (14 atoms, 192 k-points, bands at 166 k-points): 19 s on 16 vCPUs (AMD EPYC).", "Together these used 19 vCPU-minutes."]}}